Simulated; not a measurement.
{"formula": "BaSnO3", "space_group": "Pm-3m", "property": "a first look at the mean thermal expansion and, from orthorhombic up, each axis's", "method": {"name": "quasi-harmonic phonons in a learned potential, starting from the crystal as relaxed in r²SCAN", "program": "the learned potential PET-OMAD", "settings": {"potential": "PET-OMAD"}, "run_in": "PET-OMAD", "in_general": "The potential, not DFT, relaxes the crystal, whose phonons are calculated with it pulled and pushed. Grüneisen's relation gives the expansion, at the volume of 0 K. A potential's phonons can change erratically with strain. Which axis expands most is often wrong. The potential gives the forces and stresses. Our own scripts relax the crystal and take its compliance and force constants by finite differences, phonopy interpolates those, and the scripts sum over the modes."}, "structure": {"cell": {"a": 4.131}, "sites": [["Ba", "1a", 0, 0, 0], ["Sn", "1b", 0.5, 0.5, 0.5], ["O", "3c", 0, 0.5, 0.5]], "relaxed_in": "r²SCAN", "starting_structure": "a measured one from the Crystallography Open Database"}, "values": {"mean_linear_thermal_expansion_at_300_K_by_a_learned_potential_in_10⁻⁶/K": null, "mean_linear_thermal_expansion_from_300_to_1000_K_by_a_learned_potential_in_10⁻⁶/K": null, "mean_Grüneisen_parameter_at_300_K_by_a_learned_potential": null, "thermal_pressure_coefficient_at_300_K_by_a_learned_potential_in_MPa/K": null, "Reuss_bulk_modulus_at_300_K_by_a_learned_potential_in_GPa": null, "heat_capacity_at_constant_pressure_at_300_K_by_a_learned_potential_in_J/(K·mol_of_atoms)": null, "thermal_expansion_along_a_at_300_K_by_a_learned_potential_in_10⁻⁶/K": null, "thermal_expansion_along_b_at_300_K_by_a_learned_potential_in_10⁻⁶/K": null, "thermal_expansion_along_c_at_300_K_by_a_learned_potential_in_10⁻⁶/K": null}, "notes_on_the_results": {"notes": ["Thermal expansion, quasi-harmonic to first order, in the learned potential PET-OMAD, which learned PBEsol. The potential itself relaxed the crystal, to 14.05 Å³ per atom, and every value here is for that structure, which DFT didn't relax. The expansion isn't settled, since some modes change so steeply with strain that the approximation fails by 300 K, as it does near a soft mode or in a very anharmonic crystal. Taken at face value it gives a mean linear coefficient of 15.9 × 10⁻⁶/K. The numbers that follow may be far off, and aren't counted as results. The phonons are on a dense mesh, with the crystal pulled and pushed a little. It leaves out electrons, spins, defects, melting and other changes of phase, and any anharmonicity beyond the modes' shift with strain.", "At 300 K the mean linear coefficient is 15.9 × 10⁻⁶/K. The mean coefficient is 11.3 at 100 K, 14.4 at 200 K, 16.7 at 400 K, 17.1 at 500 K, 17.5 at 700 K and 17.8 at 1000 K, and averages 17.3 from 300 to 1000 K. The modes and the stiffness are kept as at 0 K, so a real crystal's coefficient usually rises further when hot.", "At 300 K the coefficient is the mean Grüneisen parameter, 2.75, times the heat capacity, 2.47 J/(K cm³), over three times the bulk modulus, 142.0 GPa by Reuss's bound, all at the volume that zero-point motion gives at 0 K. The first two multiply to the thermal pressure coefficient, by which the pressure rises at fixed volume: 6.78 MPa/K.", "The lowest third of the modes, at 105 cm⁻¹ on average and with 57% of their kinetic energy on Ba, have a Grüneisen parameter of 4.55, and add 10.2 × 10⁻⁶/K to the mean coefficient. For the middle third (219 cm⁻¹, 63% on O) those are 1.53 and 3.2, and for the highest (492 cm⁻¹, 92% on O) 1.73 and 2.5.", "Zero-point motion changes the static crystal's volume by +0.77%, and warming to 300 K by a further +1.08%. That takes the bulk modulus from the static crystal's 147.3 GPa to 134.6. The heat capacity at 300 K is 21.0 J/(K·mol of atoms) at constant volume, and 21.9 at constant pressure."]}, "run_times": {"this_calculation": ["The learned potential PET-OMAD, relaxation (5 atoms): 8 s on 4 vCPUs (AMD EPYC).", "The learned potential PET-OMAD, relaxation, and quasi-harmonic phonons in supercells (5-atom unit cell): 24 s on 4 vCPUs (AMD EPYC).", "Together these used 2.1 vCPU-minutes."]}}